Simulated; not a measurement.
{"step": "Al(CH3CH(CH2)CH3)2* + RuCl4* → Al(CH3CH(CH2)CH3)2Cl* + RuCl3*", "abbreviations": {"CH3CH(CH2)CH3": "isobutyl, C4H9"}, "face": "RuAl(100)", "about": "Part of a network of reactions for the thermal atomic layer deposition of RuAl on itself. The slab was cut from the crystal at rev-vdW-DF2's lattice (a = 2.993 Å), and is 8.8 Å thick, with its lowest 57% of atoms held and Al outermost. In rev-vdW-DF2 it had the lowest surface energy of 8 endings of 5 low-index faces that aren't polar, each in its smallest cell, at chemical potentials midway between those of the film's equilibria with its two neighbouring solids. In rev-vdW-DF2's tests of this slab with Cl, CO and an adatom, a finer k-mesh than the energies' moved an energy of adsorption by up to 0.02 eV (0.9%), a wider cell (where the site was the same) by 0.02 eV (0.9%), and more held layers by 0.02 eV (1.2%), where the percentages are of those energies' mean size.", "method": "Plane-wave PAW DFT in our DFT code. rev-vdW-DF2 made the structures and vibrations, from starts that learned potentials proposed, and r²SCAN+rVV10, optB88-vdW and RPBE are single points on those structures. optB88-vdW is close kin to rev-vdW-DF2, so their agreement shows little, and RPBE has no dispersion, so it binds large fragments too weakly. A star marks what is adsorbed. Each fragment is alone in its cell on a clean face, where a film that grows is crowded and rough. Energies are electronic, with no zero-point energy unless they say so. The slab is Al72Ru54, with its lowest 72 atoms held, in a cell of 1.61 nm² by 27.5 Å, with a dipole correction. Its k-mesh is 2×2 shifted for structures and 3×3 for energies, which are extrapolated from a Gaussian smearing of 0.2 eV. Each energy had a search for lower electronic states. rev-vdW-DF2's also tested for a magnet, and the other methods have spin only where it found one. Wavenumbers are with the slab held still, so by the reduced mass the stretch of a bond to one of its atoms is too low, by up to about half where that atom is much the lighter. Reactants and products are each at their lowest found, and apart, from runs that aren't among those timed here. For a metal complex that any cycle doses, a whole silane, H2, O2, O3 and N2O, that is only among the forms in which it lands from the gas. Atoms count as bonded within 1.22 times the sum of their covalent radii plus 0.1 Å, and hollows of different stacking aren't told apart.", "search": "The learned potential PET-MAD began 18 scans and 40 guesses with the bonds half made, and refined the lowest, which it also tried at 24 other places. Another learned potential climbed from 32 copies of the lowest tops. DFT tried 4 of the lowest paths, and a lower one may exist. Moves between sites and conformers are taken to be faster than the step. One calculator jumped between all these structures, which is the likely cause of any warning on its trajectory's energy.", "known_errors": ["Against 15 barriers of small molecules on Ru, Rh, Ir and NiAl, derived from measurements (three are those of functionals that match molecular beams, one of them RPBE), the mean absolute error was 0.41 eV (46% of the mean size) in rev-vdW-DF2, 0.50 (55%) in r²SCAN+rVV10, 0.35 (39%) in optB88-vdW and 0.16 (18%) in RPBE. On average rev-vdW-DF2 put the 7 from the gas 0.56 eV (77%) too low, the 5 splittings on the surface 0.29 eV (31%) too low and the 3 recombinations 0.28 eV (22%) too high. In rev-vdW-DF2, 29 differences between them of over 0.2 eV (0.87 on average) were 58% off, and 86% had the right sign. So rev-vdW-DF2 missed our pass mark (0.2 eV and 25%, with differences under 50% off and 85% right in sign). RPBE met it. Trends between faces are barely tested. No measured case had a halogen, a precursor or a large ligand, or was on Mo or a silicide.", "In all 26 whole reactions that were checked against tabulated enthalpies (of metal halides, carbonyls and RuO₄), all four methods put the way from the gaseous precursor to the film too far uphill, by a mean 1.6 to 1.9 eV a molecule (47% to 57% of the mean size). Their spread doesn't show this error, and how it's shared among the steps is unknown.", "A random 162 steps were searched again on PET-MAD alone, about three times as hard and from another seed. In rev-vdW-DF2 its top was over 0.1 eV lower (about 14% of a typical barrier) in 24, and that much higher in 11. Only 10 of the lower ones were converged saddles that lead to the products, and those were at most 0.5 eV lower.", "As a test of the program alone, VASP made r²SCAN+rVV10 single points on the same structures for 1099 steps of smaller fragments without spin. Its barriers differed from our DFT code's by a mean 0.004 eV (0.6% of their mean size), and by at most 0.03."], "outcome": "The top is a saddle that was converged on DFT's forces, with a negative curvature along its mode. DFT relaxations from its two sides gave the structures before and after it. Those could stop at 0.05 eV/Å, so either may be a shelf and no true minimum.", "top_above_the_reactants_eV": {"rev-vdW-DF2": 0.16, "r²SCAN+rVV10": 0.29, "optB88-vdW": 0.1, "RPBE": 0.55, "range": "0.45 eV, 164% of their mean size (0.19 eV without RPBE)"}, "reaction_energy_eV": {"rev-vdW-DF2": -0.7, "r²SCAN+rVV10": -0.59, "optB88-vdW": -0.73, "RPBE": -0.74, "range": "0.15 eV, 22% of their mean size (0.14 eV without RPBE)", "signs": "agree"}, "rates": {"about": "By transition-state theory, at kT/h over the highest in free energy of the top and the two sides, with no tunnelling, diffusion or count of equivalent paths. Where two fragments meet, a constant is per site, and is to be multiplied by both coverages. The adsorbate's atoms vibrate harmonically on a rigid slab, with imaginary modes and those under 50 cm⁻¹ raised to that, which understates the entropy of what is loosely bound.", "°C": [200, 300, 400], "forward": {"rev-vdW-DF2_zero_point_change_to_the_top_eV": 0.01, "rev-vdW-DF2_prefactor_over_the_top_at_300_°C_per_s": "1.3e+12", "log10_rate_constant_per_s": {"rev-vdW-DF2": [10.3, 10.6, 10.9], "r²SCAN+rVV10": [8.9, 9.5, 9.9], "optB88-vdW": [11.0, 11.2, 11.4], "RPBE": [6.2, 7.3, 8.0], "range": [4.8, 3.9, 3.4], "range_without_RPBE": [2.1, 1.7, 1.5]}}, "backward": {"rev-vdW-DF2_zero_point_change_to_the_top_eV": 0.02, "rev-vdW-DF2_prefactor_over_the_top_at_300_°C_per_s": "4.6e+11", "log10_rate_constant_per_s": {"rev-vdW-DF2": [2.2, 3.9, 5.0], "r²SCAN+rVV10": [2.0, 3.7, 4.9], "optB88-vdW": [2.6, 4.2, 5.3], "RPBE": [-2.3, 0.1, 1.8], "range": [4.9, 4.1, 3.5], "range_without_RPBE": [0.6, 0.5, 0.4]}}}, "in_rev-vdW-DF2": {"apart": {"Al(CH3CH(CH2)CH3)2*": "Al to 4 Al and 1 Ru; C to 1 Al", "RuCl4*": "Ru to 4 Al; Cl to 1 Al (×4)", "Al(CH3CH(CH2)CH3)2Cl*": "Al to 4 Al and 1 Ru; C to 1 Al; Cl to 1 Al", "RuCl3*": "Ru to 4 Al and 1 Ru; Cl to 1 Al (×3)"}, "along_the_path": {"before": {"eV_against_the_top_on_the_structures_mesh": -0.09, "parting_Ru28–Cl32_Å": 2.45, "forming_Al1–Cl32_Å": 3.62, "bonded": "Al to 4 Al and 1 Ru; C to 1 Al; Ru to 2 Al; Cl to 2 Al; Cl to 1 Al (×3)"}, "top": {"eV_against_the_top_on_the_structures_mesh": 0.0, "parting_Ru28–Cl32_Å": 2.79, "forming_Al1–Cl32_Å": 2.72, "bonded": "Al to 4 Al and 1 Ru; C to 1 Al; Ru to 2 Al; Cl to 2 Al; Cl to 1 Al (×3)"}, "after": {"eV_against_the_top_on_the_structures_mesh": -0.91, "parting_Ru28–Cl32_Å": 4.52, "forming_Al1–Cl32_Å": 2.35, "bonded": "Al to 4 Al and 1 Ru; C to 1 Al; Ru to 4 Al and 1 Ru; Cl to 1 Al (×4)"}}, "at_the_top": {"bonds_to_the_slab_Å": {"Al1–Ru(s)": [2.58], "Al1–Al(s)": [2.64, 2.87, 2.94, 3.07], "C15–Al(s)": [2.36], "Ru28–Al(s)": [2.46, 2.49], "Cl29–Al(s)": [2.5, 2.82], "Cl30–Al(s)": [2.42], "Cl31–Al(s)": [2.38], "Cl32–Al(s)": [2.39]}, "own_bonds_Å": {"Al1–C2": 2.0, "C2–C5": 1.54, "C5–C7": 1.53, "C5–C11": 1.53, "Al1–C15": 2.13, "C15–C18": 1.55, "C18–C20": 1.53, "C18–C24": 1.53, "Ru28–Cl29": 2.41, "Ru28–Cl30": 2.46, "Ru28–Cl31": 2.47, "Al1–Cl32": 2.72, "Ru28–Cl32": 2.79}, "bader_charge_e": -2.72, "bader_charges_e": {"Al1": 2.01, "C2": -0.66, "C5": 0.07, "C7": 0.01, "C11": 0.02, "C15": -0.79, "C18": 0.08, "C20": 0.02, "C24": 0.02, "Ru28": -0.19, "Cl29": -0.7, "Cl30": -0.71, "Cl31": -0.7, "Cl32": -0.79}, "work_function_eV": {"clean": 3.39, "with_it": 3.92}, "d_band_centre_of_the_bonded_atoms_when_clean_eV": -1.23, "largest_move_of_a_slab_atom_Å": 0.56, "wavenumbers_cm-1": "109i 40 50 54 66 72 75 79 87 95 102 107 125 133 141 151 165 171 178 179 191 201 202 206 223 225 240 243 254 263 268 282 316 352 378 385 415 423 526 546 624 655 799 805 882 890 922 928 935 940 991 1009 1046 1058 1132 1140 1160 1163 1172 1194 1265 1283 1288 1309 1343 1345 1362 1368 1384 1395 1409 1428 1429 1434 1444 1446 1450 1452 2642 2760 2870 2878 2913 2920 2923 2931 2933 2952 2981 2984 2988 2990 2993 2994 3000 3021", "structure_Å": "Al1 0.00 0.00 1.87; C2 1.11 0.84 3.32; H3 0.86 1.91 3.36; H4 0.79 0.42 4.29; C5 2.63 0.69 3.18; H6 2.92 0.85 2.10; C7 3.15 -0.70 3.55; H8 4.25 -0.76 3.45; H9 2.72 -1.49 2.92; H10 2.90 -0.94 4.60; C11 3.39 1.77 3.95; H12 3.19 1.69 5.03; H13 3.07 2.78 3.63; H14 4.48 1.70 3.80; C15 -0.19 -2.01 2.54; H16 0.64 -1.93 3.26; H17 0.10 -2.95 2.01; C18 -1.50 -2.35 3.31; H19 -2.36 -1.98 2.73; C20 -1.52 -1.68 4.68; H21 -0.69 -2.07 5.31; H22 -1.41 -0.59 4.62; H23 -2.46 -1.90 5.20; C24 -1.67 -3.86 3.46; H25 -2.61 -4.12 3.98; H26 -0.83 -4.30 4.03; H27 -1.69 -4.38 2.48; Ru28 -3.18 3.50 1.95; Cl29 -0.80 3.57 2.33; Cl30 -5.61 3.55 2.30; Cl31 -3.55 5.91 2.36; Cl32 -2.52 0.84 2.48; Ru(s) 0.00 0.28 -0.69; Al(s) -0.01 -2.02 0.18; Al(s) -0.01 2.56 0.18; Al(s) 2.30 0.26 0.05; Al(s) -2.28 0.29 0.17; Al(s) -4.20 2.37 -0.01; Al(s) -2.08 4.48 -0.02; Al(s) -6.28 4.39 0.13; Al(s) -4.13 6.55 0.15"}}, "notes": ["Whatever has over nine atoms other than H is in a wider cell than the rest. Each energy is taken against its own cell's clean slab."], "doubts": ["Some of these results are doubtful; see the notes after them."], "notes_on_the_results": {"doubts": ["RuCl3* is 0.34 eV higher in rev-vdW-DF2 in the lowest pose found with no bond past the usual limit."]}, "run_times": ["a search for a fragment's poses with the learned potential PET-MAD (153 atoms): 1,683 s on 16 vCPUs (Intel Xeon).", "a search for a step's saddles with the learned potential PET-MAD (158 atoms): 3,844 s on 16 vCPUs (AMD EPYC).", "rev-vdW-DF2 search for a saddle and its ends in our DFT code, with the learned potential PET-MAD choosing the steps, 2 runs (158 atoms): 3,392 to 3,811 s each on 16 vCPUs (AMD EPYC).", "rev-vdW-DF2 relaxation of a slab in our DFT code (126 atoms): 84 s on 16 vCPUs (AMD EPYC).", "rev-vdW-DF2 single point on a slab in our DFT code, with a search for lower electronic states, 2 runs (126 atoms): 52 to 442 s each on 16 vCPUs (AMD EPYC).", "r²SCAN+rVV10 single point on a slab in our DFT code, with a search for lower electronic states, 2 runs (126 to 158 atoms): 325 to 431 s each on 16 vCPUs (AMD EPYC, Intel Xeon).", "optB88-vdW single point on a slab in our DFT code, with a search for lower electronic states, 2 runs (126 to 158 atoms): 91 to 227 s each on 16 vCPUs (AMD EPYC).", "RPBE single point on a slab in our DFT code, with a search for lower electronic states, 2 runs (126 to 158 atoms): 63 to 68 s each on 16 vCPUs (AMD EPYC).", "searches for saddles and their ends with a learned potential, and not DFT (158 atoms): 49 s on one shared H100.", "rev-vdW-DF2 single point on a slab in our DFT code, with a search for lower electronic states (158 atoms): 444 s on 32 vCPUs (Intel Xeon).", "rev-vdW-DF2 force constants of an adsorbate by finite differences in our DFT code, 6 runs (158 atoms): 1,585 to 3,670 s each on 16 vCPUs (AMD EPYC, Intel Xeon)."]}